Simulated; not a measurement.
{"subject": "Diffusion of Zn along the coincidence interface of Cu(111) with Ti(0001)", "series": ["Solutes and the host's own atoms diffusing along the coincidence interface of Cu(111) with Ti(0001), in which the moving element changes", "Diffusion of Zn along interfaces of Cu (fcc), in which the liner or cap changes"], "method": "Plane-wave PAW r²SCAN, at a cutoff of 450 eV, with no spin–orbit coupling, zero-point energy, tunnelling or entropy. The periodic cell has 120 sites and one defect, 8.8 Å from its images. Its size is fixed, as are the atoms at its second interface, 14.7 Å away through the Cu and 9.2 Å on the other side. The perfect crystal's cell has 108 sites, and meshes that are about as dense. A learned potential proposed the defect's forms and the hops between them, some of several atoms at once, from 4.5 Å into the Cu, where heights are negative, to 1.0 Å beyond the interface. The guest wasn't tried on the sites of the Ti or inside that, where it may lie lower. An optimiser of ours then relaxed on r²SCAN's forces the forms that might be lowest, and the forms and saddles of the lowest routes, aiming at 0.03 eV/Å, on 6 k-points and with a Gaussian smearing of 0.25 eV. Those runs had no spin. Hops in which atoms pass from site to site in a ring round the cell were left out. Each relaxed hop was traced from end to end, in steps that move no atom by more than about 1 Å, so a short one may have no points but its ends and its top. No frequencies were calculated. Each energy is a single point on 35 k-points, with a search for lower electronic states, extrapolated from a smearing of 0.15 eV. There the program solves a few k-points and interpolates to the rest, and the search's trials take a coarser mesh. The other methods are such single points on r²SCAN's deciding structures, on 35 k-points, scaled to their own volume of Cu: PBEsol (360 eV, lengths × 0.9964) and RPBE (360 eV, lengths × 1.0269). Lengths, charges and moments are r²SCAN's. A route is a chain of hops that carries Zn on without end, at least partly along the named direction, and its migration barrier is its highest point over that defect's lowest form. A guest and its vacancy or extra atom travel together, within about half the cell's width, so routes on which they part are left out. Each activation energy counts from the lowest state in its own cell, so where the interface binds the mover it can have a higher one than the crystal and still carry more. An activation energy adds the cost of forming that defect from the lowest state of Zn in the same cell, with the host's atoms taken from or given to the perfect crystal.", "known_errors": "In random cases without a gap, a second search, twice as hard and on another potential, changed the easiest direction's value by 0.03 eV on average (2% of the mean value), and by over 0.1 eV in 4 of 32, and the other direction's by 0.02 eV on average (1% of the mean value), and by over 0.1 eV in 3 of 32. In tests, mostly of metals' grain boundaries, a new search in a cell of about twice the area changed the easiest direction's value by 0.15 eV on average (8% of the mean value), and by over 0.1 eV in 7 of 12, and the other direction's by 0.13 eV on average (6% of the mean value), and by over 0.1 eV in 3 of 11. One ordered boundary or interface at 0 K isn't a real one, which is more disordered and has many routes.", "lab_check": "This sort missed its lab check, of activation energies along wires' interfaces. Differences between liners or caps were off by 0.39 eV, or 128% of their measured size. Real liners and caps are often amorphous, and ours are crystals.", "clean_interface": {"method": "r²SCAN", "surface_cells_of_wire_and_partner": [4, 3], "angle_between_their_shortest_lattice_vectors_deg": 30.0, "wire_strain_percent": 0, "partner_principal_strains_percent": [-0.6, -0.6], "wire_thickness_A": 14.7, "partner_thickness_A": 9.2, "wire_atoms_in_a_full_layer": 12, "wire_atoms_added_at_the_interface": 0, "wires_outer_layers": [{"atoms": 12, "spacing_from_the_partners_first_layer_A": 2.27}], "pairs_across_the_interface": {"Cu-Ti": {"shortest_A": 2.49, "within_3.5_A": {"pairs_per_nm2": 54.2, "mean_A": 2.88}}}, "work_of_separation_J_m2": 3.37, "work_of_parting_one_layer_within_the_wire_J_m2": 2.93, "found_by": "learned potentials' searches over translations and the number of the wire's atoms, with the lowest forms relaxed in r²SCAN. The orientation and termination were chosen, and the interface was kept sharp."}, "doubts": ["Some of these results are doubtful; see the notes after them."], "in_the_perfect_crystal": [{"defect": "Zn on a site", "searched": {"PET-MAD": {"starts": 5, "forms": 1}, "r²SCAN": {"forms": 1}}, "forms": [{"form": "A", "Zn": {"neighbours_A": {"Cu": [2.54, 2.54, 2.54, 2.54, 2.54, 2.54, 2.54, 2.54, 2.54, 2.55, 2.55, 2.55]}, "next_atom_beyond_those_A": 3.58, "Voronoi_volume_A3": 11.6, "from_the_nearest_Cu_site_A": 0.0, "Bader_charge_e": 0.24}, "over_the_lowest_form_eV": {"r²SCAN": 0.0}}], "lowest_form_over_the_lowest_state_of_Zn_here_eV": {"r²SCAN": 0.0, "PBEsol": 0.0, "RPBE": 0.0}}, {"defect": "Zn in place of Cu, with one Cu vacancy", "searched": {"PET-MAD": {"starts": 20, "forms": 8, "paths": 21}, "r²SCAN": {"forms": 8, "paths": 2, "further_tops_looked_at": 9}}, "forms": [{"form": "A", "Zn": {"neighbours_A": {"Cu": [2.5, 2.51, 2.51, 2.51, 2.53, 2.53, 2.56, 2.56, 2.57, 2.57, 2.6]}, "next_atom_beyond_those_A": 3.5, "Voronoi_volume_A3": 12.6, "from_the_nearest_Cu_site_A": 0.07, "Bader_charge_e": 0.24}, "emptiest_Cu_site_before_it_was_emptied": {"neighbours_A": {"Cu": [2.53, 2.53, 2.53, 2.53, 2.53, 2.53, 2.53, 2.53, 2.53, 2.53, 2.53, 2.53]}, "next_atom_beyond_those_A": 3.58, "Voronoi_volume_A3": 11.4}, "nearest_atom_to_that_site_now_A": 2.46, "Zn_to_that_A": 2.46, "over_the_lowest_form_eV": {"r²SCAN": 0.0}}, {"form": "B", "Zn": {"neighbours_A": {"Cu": [2.54, 2.54, 2.54, 2.54, 2.54, 2.54, 2.55, 2.55, 2.55, 2.55, 2.55, 2.55]}, "next_atom_beyond_those_A": 3.58, "Voronoi_volume_A3": 11.7, "from_the_nearest_Cu_site_A": 0.0, "Bader_charge_e": 0.25}, "emptiest_Cu_site_before_it_was_emptied": {"neighbours_A": {"Cu": [2.53, 2.53, 2.53, 2.53, 2.53, 2.53, 2.53, 2.53, 2.53, 2.53, 2.53, 2.53]}, "next_atom_beyond_those_A": 3.58, "Voronoi_volume_A3": 11.4}, "nearest_atom_to_that_site_now_A": 2.49, "Zn_to_that_A": 7.58, "over_the_lowest_form_eV": {"r²SCAN": 0.06}}, {"form": "C", "Zn": {"neighbours_A": {"Cu": [2.53, 2.54, 2.54, 2.54, 2.54, 2.54, 2.55, 2.55, 2.55, 2.55, 2.55, 2.55]}, "next_atom_beyond_those_A": 3.57, "Voronoi_volume_A3": 11.7, "from_the_nearest_Cu_site_A": 0.01, "Bader_charge_e": 0.24}, "emptiest_Cu_site_before_it_was_emptied": {"neighbours_A": {"Cu": [2.53, 2.53, 2.53, 2.53, 2.53, 2.53, 2.53, 2.53, 2.53, 2.53, 2.53, 2.53]}, "next_atom_beyond_those_A": 3.58, "Voronoi_volume_A3": 11.4}, "nearest_atom_to_that_site_now_A": 2.49, "Zn_to_that_A": 4.37, "over_the_lowest_form_eV": {"r²SCAN": 0.07}}], "lowest_form_over_the_lowest_state_of_Zn_here_eV": {"r²SCAN": 1.09, "PBEsol": 1.18, "RPBE": 0.94}, "main_hops": [{"hop": 1, "between_forms": ["A", "A"], "atoms_that_move_A": [["Zn", 2.39]], "Zn_at_the_top": {"neighbours_A": {"Cu": [2.34, 2.35, 2.35, 2.35, 2.73, 2.73, 2.74, 2.74]}, "next_atom_beyond_those_A": 3.32, "Voronoi_volume_A3": 14.5, "Bader_charge_e": 0.32}, "top_over_its_two_ends_eV": {"r²SCAN": [0.59, 0.59]}, "top_over_the_lowest_form_eV": {"r²SCAN": 0.59}}, {"hop": 2, "between_forms": ["A", "C"], "atoms_that_move_A": [["Cu", 2.46]], "Cu_at_the_top": {"neighbours_A": {"Cu": [2.33, 2.34, 2.34, 2.34, 2.72, 2.72, 2.72, 2.72]}, "next_atom_beyond_those_A": 3.27, "Voronoi_volume_A3": 14.4, "Bader_charge_e": 0.08}, "top_over_its_two_ends_eV": {"r²SCAN": [0.81, 0.74]}, "top_over_the_lowest_form_eV": {"r²SCAN": 0.81}}], "lowest_route_in_any_direction": {"hops_in_a_repeat": 7, "repeat_A": 2.53, "highest_hop": 2, "migration_barrier_eV": {"r²SCAN": 0.81, "PBEsol": 0.82, "RPBE": 0.7}}}, {"defect": "Zn as an interstitial, or on a site beside an interstitial Cu atom", "not_calculated": "The learned potential put this defect's forms, and any routes that it found, over 1 eV above another's."}], "at_the_interface": [{"defect": "Zn on a site", "searched": {"PET-MAD": {"starts": 20, "forms": 4}, "r²SCAN": {"forms": 4}}, "forms": [{"form": "A", "Zn": {"height_A": -3.21, "neighbours_A": {"Cu": [2.51, 2.52, 2.53, 2.53, 2.54, 2.55, 2.55, 2.55, 2.56, 2.57, 2.6, 2.61]}, "next_atom_beyond_those_A": 3.48, "Voronoi_volume_A3": 11.8, "from_the_nearest_Cu_site_A": 0.02}, "over_the_lowest_form_eV": {"r²SCAN": 0.0}}, {"form": "B", "Zn": {"height_A": -1.16, "neighbours_A": {"Cu": [2.44, 2.5, 2.54, 2.54, 2.55, 2.56, 2.57, 2.6, 2.65], "Ti": [2.61]}, "next_atom_beyond_those_A": 3.1, "Voronoi_volume_A3": 12.8, "from_the_nearest_Cu_site_A": 0.05}, "over_the_lowest_form_eV": {"r²SCAN": 0.08}}], "lowest_form_over_the_lowest_state_of_Zn_here_eV": {"r²SCAN": 0.0, "PBEsol": 0.0, "RPBE": 0.0}}, {"defect": "Zn in place of Cu, with one Cu vacancy", "searched": {"PET-MAD": {"starts": 96, "forms": 51, "paths": 227}, "r²SCAN": {"forms": 17, "paths": 12, "further_tops_looked_at": 24}}, "forms": [{"form": "A", "Zn": {"height_A": -1.06, "neighbours_A": {"Cu": [2.5, 2.5, 2.5, 2.55, 2.56, 2.57, 2.66, 2.74], "Ti": [2.71, 2.72]}, "next_atom_beyond_those_A": 3.08, "Voronoi_volume_A3": 13.5, "from_the_nearest_Cu_site_A": 0.42, "moment_muB": 0.0}, "emptiest_Cu_site_before_it_was_emptied": {"height_A": -1.15, "neighbours_A": {"Cu": [2.42, 2.5, 2.53, 2.53, 2.54, 2.54, 2.54, 2.58, 2.64], "Ti": [2.49]}, "next_atom_beyond_those_A": 3.13, "Voronoi_volume_A3": 12.5}, "nearest_atom_to_that_site_now_A": 1.75, "Zn_to_that_A": 2.01, "over_the_lowest_form_eV": {"r²SCAN": 0.0}}, {"form": "B", "Zn": {"height_A": -1.08, "neighbours_A": {"Cu": [2.49, 2.51, 2.52, 2.54, 2.55, 2.56, 2.64, 2.65], "Ti": [2.65, 2.84, 3.03]}, "next_atom_beyond_those_A": 3.23, "Voronoi_volume_A3": 13.4, "from_the_nearest_Cu_site_A": 0.38, "moment_muB": 0.0}, "emptiest_Cu_site_before_it_was_emptied": {"height_A": -1.15, "neighbours_A": {"Cu": [2.42, 2.5, 2.53, 2.53, 2.54, 2.54, 2.54, 2.58, 2.64], "Ti": [2.49]}, "next_atom_beyond_those_A": 3.13, "Voronoi_volume_A3": 12.5}, "nearest_atom_to_that_site_now_A": 1.74, "Zn_to_that_A": 2.32, "over_the_lowest_form_eV": {"r²SCAN": 0.02}}, {"form": "C", "Zn": {"height_A": -1.08, "neighbours_A": {"Cu": [2.49, 2.5, 2.53, 2.54, 2.57, 2.59, 2.61, 2.63], "Ti": [2.65, 2.84, 3.03]}, "next_atom_beyond_those_A": 3.24, "Voronoi_volume_A3": 13.4, "from_the_nearest_Cu_site_A": 0.37, "moment_muB": 0.0}, "emptiest_Cu_site_before_it_was_emptied": {"height_A": -1.15, "neighbours_A": {"Cu": [2.42, 2.5, 2.53, 2.53, 2.54, 2.54, 2.54, 2.58, 2.64], "Ti": [2.49]}, "next_atom_beyond_those_A": 3.13, "Voronoi_volume_A3": 12.5}, "nearest_atom_to_that_site_now_A": 1.74, "Zn_to_that_A": 2.32, "host_atoms_well_off_their_sites": 1, "over_the_lowest_form_eV": {"r²SCAN": 0.02}}, {"form": "D", "Zn": {"height_A": -1.18, "neighbours_A": {"Cu": [2.43, 2.51, 2.54, 2.55, 2.55, 2.55, 2.56, 2.56, 2.65], "Ti": [2.62]}, "next_atom_beyond_those_A": 3.07, "Voronoi_volume_A3": 12.8, "from_the_nearest_Cu_site_A": 0.06}, "emptiest_Cu_site_before_it_was_emptied": {"height_A": -3.23, "neighbours_A": {"Cu": [2.5, 2.51, 2.52, 2.52, 2.52, 2.53, 2.54, 2.54, 2.54, 2.55, 2.58, 2.59]}, "next_atom_beyond_those_A": 3.49, "Voronoi_volume_A3": 11.5}, "nearest_atom_to_that_site_now_A": 2.35, "Zn_to_that_A": 3.62, "over_the_lowest_form_eV": {"r²SCAN": 0.58}}, {"form": "E", "Zn": {"height_A": -1.14, "neighbours_A": {"Cu": [2.43, 2.48, 2.5, 2.55, 2.67, 2.72, 2.72, 2.9], "Ti": [2.62, 2.98, 3.01]}, "next_atom_beyond_those_A": 3.27, "Voronoi_volume_A3": 14.8, "from_the_nearest_Cu_site_A": 0.28}, "emptiest_Cu_site_before_it_was_emptied": {"height_A": -1.08, "neighbours_A": {"Cu": [2.42, 2.42, 2.42, 2.59, 2.59, 2.59, 2.64, 2.64, 2.64], "Ti": [2.75, 2.75, 2.75]}, "next_atom_beyond_those_A": 3.63, "Voronoi_volume_A3": 12.3}, "nearest_atom_to_that_site_now_A": 2.14, "Zn_to_that_A": 2.14, "over_the_lowest_form_eV": {"r²SCAN": 0.6}}, {"form": "F", "Zn": {"height_A": -1.16, "neighbours_A": {"Cu": [2.43, 2.5, 2.53, 2.54, 2.56, 2.57, 2.59, 2.6, 2.66], "Ti": [2.62]}, "next_atom_beyond_those_A": 3.04, "Voronoi_volume_A3": 12.8, "from_the_nearest_Cu_site_A": 0.08}, "emptiest_Cu_site_before_it_was_emptied": {"height_A": -3.23, "neighbours_A": {"Cu": [2.51, 2.51, 2.51, 2.53, 2.53, 2.53, 2.54, 2.54, 2.54, 2.55, 2.55, 2.55]}, "next_atom_beyond_those_A": 3.57, "Voronoi_volume_A3": 11.5}, "nearest_atom_to_that_site_now_A": 2.37, "Zn_to_that_A": 4.28, "over_the_lowest_form_eV": {"r²SCAN": 0.6}}], "main_hops": [{"hop": 1, "between_forms": ["B", "D"], "atoms_that_move_A": [["Cu", 2.48], ["Zn", 2.36], ["Ti", 0.84]], "Zn_at_the_top": {"height_A": -1.16, "neighbours_A": {"Cu": [2.45, 2.5, 2.56, 2.56, 2.56, 2.58, 2.59, 2.66, 2.71], "Ti": [2.65, 2.9, 2.9]}, "next_atom_beyond_those_A": 3.57, "Voronoi_volume_A3": 12.9, "moment_muB": 0.0}, "top_over_its_two_ends_eV": {"r²SCAN": [0.72, 0.16]}, "top_over_the_lowest_form_eV": {"r²SCAN": 0.75}}, {"hop": 2, "between_forms": ["one that isn't listed", "one that isn't listed"], "atoms_that_move_A": [["Cu", 2.13]], "Cu_at_the_top": {"height_A": -2.01, "neighbours_A": {"Cu": [2.36, 2.36, 2.37, 2.38, 2.66, 2.66, 2.78, 2.81], "Ti": [2.79]}, "next_atom_beyond_those_A": 3.22, "Voronoi_volume_A3": 14.0, "moment_muB": 0.0}, "top_over_the_lowest_form_eV": {"r²SCAN": 0.75}}, {"hop": 3, "between_forms": ["B", "D"], "atoms_that_move_A": [["Cu", 2.69]], "Cu_at_the_top": {"height_A": -1.87, "neighbours_A": {"Cu": [2.34, 2.37, 2.38, 2.4, 2.58, 2.9, 2.94, 2.95, 2.97], "Zn": [2.61], "Ti": [2.64]}, "next_atom_beyond_those_A": 3.53, "Voronoi_volume_A3": 13.8, "moment_muB": 0.01}, "top_over_its_two_ends_eV": {"r²SCAN": [0.75, 0.19]}, "top_over_the_lowest_form_eV": {"r²SCAN": 0.77}}, {"hop": 4, "between_forms": ["one that isn't listed", "one that isn't listed"], "atoms_that_move_A": [["Cu", 2.7], ["Ti", 0.8]], "Cu_at_the_top": {"height_A": -1.95, "neighbours_A": {"Cu": [2.35, 2.36, 2.37, 2.4, 2.61, 2.62, 2.85, 2.86], "Ti": [2.66]}, "next_atom_beyond_those_A": 3.0, "Voronoi_volume_A3": 13.7, "moment_muB": 0.01}, "top_over_the_lowest_form_eV": {"r²SCAN": 0.78}}, {"hop": 5, "between_forms": ["F", "E"], "atoms_that_move_A": [["Cu", 2.52], ["Cu", 2.17]], "Cu_at_the_top": {"height_A": -1.92, "neighbours_A": {"Cu": [2.35, 2.37, 2.38, 2.39, 2.58, 2.65, 2.83, 2.88], "Ti": [2.68]}, "next_atom_beyond_those_A": 3.06, "Voronoi_volume_A3": 13.8, "moment_muB": 0.01}, "top_over_its_two_ends_eV": {"r²SCAN": [0.18, 0.18]}, "top_over_the_lowest_form_eV": {"r²SCAN": 0.78}}], "lowest_route_along_[-101]": {"hops_in_a_repeat": 14, "repeat_A": {"[-101]": 2.53, "[1-21]": 4.38}, "highest_hop": 5, "migration_barrier_eV": {"r²SCAN": 0.78, "PBEsol": 0.77, "RPBE": 0.6}}, "lowest_route_along_[1-21]": {"hops_in_a_repeat": 14, "repeat_A": {"[-101]": 2.53, "[1-21]": 4.38}, "highest_hop": 5, "migration_barrier_eV": {"r²SCAN": 0.78, "PBEsol": 0.77, "RPBE": 0.6}}}, {"defect": "Zn as an interstitial, or on a site beside an interstitial Cu atom", "searched": {"PET-MAD": {"starts": 116, "forms": 28, "paths": 255}, "r²SCAN": {"forms": 3, "paths": 4, "further_tops_looked_at": 1}}, "forms": [{"form": "A", "Zn": {"height_A": -1.31, "neighbours_A": {"Cu": [2.32, 2.42, 2.44, 2.46, 2.48, 2.5, 2.56, 2.56, 2.78, 2.83], "Ti": [2.89]}, "next_atom_beyond_those_A": 3.11, "Voronoi_volume_A3": 12.2, "from_the_nearest_Cu_site_A": 0.23, "moment_muB": -0.0}, "Cu_atom_farthest_off_a_site": {"height_A": 0.37, "neighbours_A": {"Cu": [2.3, 2.36], "Ti": [2.31, 2.31, 2.32], "Zn": [2.32]}, "next_atom_beyond_those_A": 2.78, "Voronoi_volume_A3": 12.2, "from_the_nearest_Cu_site_A": 2.08}, "Zn_to_that_A": 2.32, "host_atoms_well_off_their_sites": 1, "over_the_lowest_form_eV": {"r²SCAN": 0.0}}, {"form": "B", "Zn": {"height_A": -1.3, "neighbours_A": {"Cu": [2.31, 2.42, 2.44, 2.46, 2.48, 2.48, 2.56, 2.57, 2.78, 2.83], "Ti": [2.89]}, "next_atom_beyond_those_A": 3.11, "Voronoi_volume_A3": 12.1, "from_the_nearest_Cu_site_A": 0.24, "moment_muB": -0.0}, "Cu_atom_farthest_off_a_site": {"height_A": 0.39, "neighbours_A": {"Ti": [2.3, 2.31, 2.32], "Cu": [2.3, 2.36], "Zn": [2.31]}, "next_atom_beyond_those_A": 2.77, "Voronoi_volume_A3": 12.2, "from_the_nearest_Cu_site_A": 2.08}, "Zn_to_that_A": 2.31, "host_atoms_well_off_their_sites": 1, "over_the_lowest_form_eV": {"r²SCAN": 0.06}}, {"form": "C", "Zn": {"height_A": 0.23, "neighbours_A": {"Cu": [2.28, 2.29, 2.3], "Ti": [2.39, 2.39, 2.4]}, "next_atom_beyond_those_A": 2.91, "Voronoi_volume_A3": 12.6, "from_the_nearest_Cu_site_A": 1.99, "moment_muB": 0.0}, "over_the_lowest_form_eV": {"r²SCAN": 0.57}}], "main_hops": [{"hop": 1, "between_forms": ["A", "B"], "atoms_that_move_A": [["Cu", 2.81], ["Ti", 0.89]], "Cu_at_the_top": {"height_A": 1.11, "neighbours_A": {"Ti": [2.23, 2.26, 2.3, 2.71], "Zn": [2.47], "Cu": [2.72]}, "next_atom_beyond_those_A": 2.83, "Voronoi_volume_A3": 13.2, "moment_muB": 0.03}, "top_over_its_two_ends_eV": {"r²SCAN": [0.76, 0.7]}, "top_over_the_lowest_form_eV": {"r²SCAN": 0.76}}, {"hop": 2, "between_forms": ["B", "C"], "atoms_that_move_A": [["Cu", 2.09], ["Zn", 2.02], ["Ti", 0.88]], "Zn_at_the_top": {"height_A": 0.18, "neighbours_A": {"Cu": [2.23, 2.28, 2.48, 2.56], "Ti": [2.39, 2.45, 2.59]}, "next_atom_beyond_those_A": 2.86, "Voronoi_volume_A3": 12.6}, "top": "A saddle that converged only to 0.19 eV/Å.", "top_over_its_two_ends_eV": {"r²SCAN": [0.72, 0.21]}, "top_over_the_lowest_form_eV": {"r²SCAN": 0.78}}], "lowest_route_along_[-101]": {"hops_in_a_repeat": 5, "repeat_A": {"[-101]": 2.53, "[1-21]": 4.38}, "highest_hop": 2, "migration_barrier_eV": {"r²SCAN": 0.78, "PBEsol": 0.77, "RPBE": 0.77}}, "lowest_route_along_[1-21]": {"hops_in_a_repeat": 5, "repeat_A": {"[-101]": 2.53, "[1-21]": 4.38}, "highest_hop": 2, "migration_barrier_eV": {"r²SCAN": 0.78, "PBEsol": 0.77, "RPBE": 0.77}}}], "result": {"in the perfect crystal": {"carried_in_r²SCAN_by": "Zn in place of Cu, with one Cu vacancy", "activation_energy_eV": {"r²SCAN": 1.91, "PBEsol": 2.01, "RPBE": 1.64}}, "along [-101]": {"carried_in_r²SCAN_by": "Zn in place of Cu, with one Cu vacancy", "activation_energy_eV": {"r²SCAN": 1.43, "PBEsol": 1.51, "RPBE": 1.28}}, "along [1-21]": {"carried_in_r²SCAN_by": "Zn in place of Cu, with one Cu vacancy", "activation_energy_eV": {"r²SCAN": 1.43, "PBEsol": 1.51, "RPBE": 1.28}}, "segregation_energy_eV_negative_if_bound": {"r²SCAN": -0.01, "PBEsol": -0.02, "RPBE": -0.03}, "easiest_top_over_the_lowest_state_in_the_perfect_crystal_eV": {"r²SCAN": 1.42, "PBEsol": 1.48, "RPBE": 1.25}, "easiest_direction_less_the_perfect_crystal_eV": {"r²SCAN": -0.48, "PBEsol": -0.5, "RPBE": -0.36}, "agreement": "The methods agree on the sign. In r²SCAN, PBEsol and RPBE the activation energy is lower along the interface. They span 0.14 eV, or 28% of the largest.", "with_the_segregation_energy_counted": {"about": "That difference plus the segregation energy is the change in the activation energy of the flux of Zn, while it's dilute and in equilibrium with the perfect crystal. A strongly bound one soon fills its sites, and then gains less.", "easiest_direction_less_the_perfect_crystal_eV": {"r²SCAN": -0.49, "PBEsol": -0.53, "RPBE": -0.39}, "agreement": "The methods agree on the sign. In r²SCAN, PBEsol and RPBE that flux has a lower activation energy along the interface. They span 0.14 eV, or 26% of the largest."}, "log10_rates": {"about": "The common logarithm of (kT/h) exp(−E/kT), per second, with that activation energy as E. The prefactor is assumed, and entropies and correlation are left out, so it may be off by a few powers of ten.", "at_100_C": {"easiest direction": {"r²SCAN": -6.4, "PBEsol": -7.5, "RPBE": -4.4, "spread": 3.1}, "perfect crystal": {"r²SCAN": -12.9, "PBEsol": -14.3, "RPBE": -9.3, "spread": 5.0}}, "at_400_C": {"easiest direction": {"r²SCAN": 2.4, "PBEsol": 1.8, "RPBE": 3.6, "spread": 1.8}, "perfect crystal": {"r²SCAN": -1.2, "PBEsol": -1.9, "RPBE": 0.9, "spread": 2.8}}}}, "structures": {"of": "Zn in place of Cu, with one Cu vacancy, at the interface, relaxed in r²SCAN", "cell_A": [[7.5846, 4.379, 0.0], [-7.5846, 4.379, 0.0], [0.0, 0.0, 23.9018]], "interface_at_z_A": 11.95, "symbols": "Ti Ti Ti Ti Ti Ti Ti Ti Ti Cu Cu Cu Cu Cu Cu Cu Cu Cu Cu Cu Cu Ti Ti Ti Ti Ti Ti Ti Ti Ti Ti Ti Ti Ti Ti Ti Ti Ti Ti Ti Ti Ti Ti Ti Ti Ti Ti Ti Cu Cu Cu Cu Cu Cu Cu Cu Cu Cu Cu Cu Cu Cu Cu Cu Cu Cu Cu Cu Cu Cu Cu Cu Cu Cu Cu Cu Cu Cu Cu Cu Cu Cu Cu Cu Cu Cu Cu Cu Cu Cu Cu Cu Cu Cu Cu Cu Cu Cu Cu Cu Cu Cu Cu Cu Cu Cu Cu Cu Cu Cu Cu Cu Cu Cu Cu Cu Cu Cu Zn", "lowest_form_A": [[1.73, 2.94, 19.98], [-0.8, 1.48, 19.98], [1.73, 0.02, 19.99], [-0.8, 7.32, 19.98], [-3.32, 5.86, 19.98], [-0.8, 4.4, 19.99], [4.26, 7.32, 19.98], [1.73, 5.86, 19.98], [4.26, 4.4, 19.99], [0.47, 2.21, 22.22], [1.73, 0.02, 22.43], [4.26, 0.02, 22.22], [3.0, 2.22, 22.22], [-2.05, 6.59, 22.22], [-0.8, 4.4, 22.43], [1.73, 4.4, 22.22], [0.47, 6.6, 22.22], [3.0, 6.59, 22.22], [4.26, 4.4, 22.43], [6.78, 4.4, 22.22], [5.52, 6.6, 22.22], [2.68, 1.33, 13.18], [0.16, -0.12, 13.16], [0.21, 2.7, 12.42], [1.71, 2.86, 15.24], [-0.7, 1.47, 15.24], [1.8, -0.09, 15.41], [2.6, 1.45, 17.74], [0.07, -0.0, 17.74], [0.07, 2.92, 17.69], [0.14, 5.68, 13.1], [-2.34, 4.24, 13.1], [-2.43, 7.26, 13.08], [-0.78, 7.21, 15.34], [-3.21, 5.8, 15.34], [-0.68, 4.23, 15.26], [0.06, 5.81, 17.74], [-2.44, 4.37, 17.74], [-2.46, 7.3, 17.77], [5.17, 5.77, 13.11], [2.65, 4.31, 13.11], [2.62, 7.27, 13.1], [4.27, 7.25, 15.35], [1.8, 5.82, 15.35], [4.33, 4.29, 15.35], [5.12, 5.82, 17.74], [2.61, 4.37, 17.74], [2.59, 7.3, 17.77], [1.7, 1.55, 0.49], [0.46, 3.72, 0.5], [-2.1, 3.72, 0.49], [-0.82, 1.54, 0.45], [2.95, 0.86, 2.55], [1.68, 3.04, 2.57], [-0.85, 3.04, 2.55], [0.41, 0.86, 2.55], [4.19, 0.17, 4.62], [2.92, 2.36, 4.63], [0.39, 2.36, 4.64], [1.66, 0.18, 4.62], [-2.14, 3.86, 6.68], [-0.9, 1.68, 6.71], [1.63, 1.68, 6.71], [0.37, 3.86, 6.72], [-0.89, 3.17, 8.8], [0.33, 1.0, 8.8], [2.88, 1.0, 8.77], [1.6, 3.17, 8.83], [4.05, 0.32, 10.88], [2.87, 2.58, 10.92], [-0.82, 5.93, 0.49], [-2.07, 8.1, 0.5], [-4.63, 8.1, 0.49], [-3.35, 5.92, 0.45], [0.42, 5.24, 2.55], [-0.85, 7.42, 2.56], [-3.38, 7.42, 2.55], [-2.11, 5.23, 2.54], [1.65, 4.55, 4.63], [0.4, 6.74, 4.62], [-2.14, 6.74, 4.62], [-0.86, 4.55, 4.62], [-4.7, 8.23, 6.69], [-3.42, 6.05, 6.69], [-0.89, 6.06, 6.68], [-2.16, 8.24, 6.69], [-3.45, 7.55, 8.75], [-2.17, 5.34, 8.73], [0.34, 5.39, 8.76], [-0.9, 7.58, 8.74], [-2.15, 6.8, 10.7], [-0.93, 4.68, 10.85], [1.52, 4.71, 10.86], [0.36, 6.96, 10.88], [4.23, 5.93, 0.49], [2.99, 8.1, 0.5], [0.42, 8.1, 0.49], [1.7, 5.92, 0.45], [5.47, 5.23, 2.55], [4.21, 7.42, 2.56], [1.68, 7.42, 2.55], [2.94, 5.23, 2.55], [6.71, 4.55, 4.62], [5.45, 6.73, 4.63], [2.92, 6.74, 4.62], [4.18, 4.55, 4.62], [0.37, 8.25, 6.68], [1.63, 6.06, 6.69], [4.16, 6.05, 6.68], [2.9, 8.25, 6.68], [1.62, 7.58, 8.74], [2.86, 5.33, 8.74], [5.39, 5.37, 8.78], [4.16, 7.56, 8.73], [2.92, 6.79, 10.71], [4.13, 4.66, 10.89], [6.58, 4.73, 10.91], [5.41, 6.95, 10.86], [1.55, 0.4, 10.89]], "top_of_the_easiest_route_A": [[1.73, 2.94, 19.98], [-0.8, 1.48, 19.98], [1.73, 0.02, 19.99], [-0.8, 7.32, 19.98], [-3.32, 5.86, 19.98], [-0.8, 4.4, 19.99], [4.26, 7.32, 19.98], [1.73, 5.86, 19.98], [4.26, 4.4, 19.99], [0.47, 2.21, 22.22], [1.73, 0.02, 22.43], [4.26, 0.02, 22.22], [3.0, 2.22, 22.22], [-2.05, 6.59, 22.22], [-0.8, 4.4, 22.43], [1.73, 4.4, 22.22], [0.47, 6.6, 22.22], [3.0, 6.59, 22.22], [4.26, 4.4, 22.43], [6.78, 4.4, 22.22], [5.52, 6.6, 22.22], [2.6, 1.52, 13.07], [0.14, 0.19, 13.17], [0.09, 3.14, 13.14], [1.79, 2.97, 15.34], [-0.81, 1.58, 15.34], [1.79, 0.13, 15.39], [2.58, 1.51, 17.76], [0.07, 0.06, 17.75], [0.05, 3.0, 17.74], [0.13, 6.08, 12.63], [-2.38, 4.54, 13.11], [-2.46, 7.45, 13.17], [-0.72, 7.36, 15.27], [-3.34, 5.93, 15.36], [-0.72, 4.59, 15.28], [0.06, 5.9, 17.71], [-2.44, 4.43, 17.75], [-2.47, 7.37, 17.74], [5.11, 5.91, 13.09], [2.6, 4.49, 13.11], [2.65, 7.47, 13.14], [4.34, 7.39, 15.34], [1.69, 5.94, 15.26], [4.29, 4.53, 15.37], [5.11, 5.88, 17.77], [2.6, 4.44, 17.74], [2.59, 7.36, 17.74], [1.72, 1.46, 0.49], [0.47, 3.62, 0.48], [-2.09, 3.62, 0.48], [-0.81, 1.44, 0.45], [2.97, 0.67, 2.54], [1.71, 2.86, 2.55], [-0.82, 2.86, 2.53], [0.44, 0.66, 2.54], [4.22, -0.09, 4.61], [2.95, 2.08, 4.61], [0.42, 2.08, 4.59], [1.69, -0.11, 4.6], [-2.11, 3.54, 6.68], [-0.85, 1.31, 6.69], [1.66, 1.29, 6.66], [0.42, 3.5, 6.62], [-0.87, 2.75, 8.71], [0.34, 0.44, 8.77], [2.9, 0.56, 8.74], [1.63, 2.72, 8.67], [1.46, -0.34, 10.92], [3.93, -0.22, 10.88], [2.82, 2.09, 10.69], [-0.81, 5.84, 0.5], [-2.06, 8.0, 0.49], [-4.61, 8.0, 0.48], [-3.34, 5.82, 0.45], [0.44, 5.05, 2.54], [-0.82, 7.24, 2.57], [-3.35, 7.23, 2.55], [-2.09, 5.05, 2.54], [1.7, 4.28, 4.59], [0.43, 6.46, 4.62], [-2.1, 6.47, 4.64], [-0.84, 4.29, 4.6], [-4.63, 7.88, 6.67], [-3.38, 5.71, 6.7], [-0.85, 5.72, 6.7], [-2.09, 7.89, 6.72], [-3.35, 7.14, 8.76], [-2.11, 4.99, 8.77], [0.42, 4.87, 8.64], [-2.37, 6.29, 10.95], [-0.97, 4.25, 10.85], [1.45, 4.2, 10.82], [-0.2, 6.66, 10.03], [4.25, 5.84, 0.5], [3.0, 7.99, 0.48], [0.44, 8.0, 0.48], [1.72, 5.81, 0.44], [5.5, 5.05, 2.55], [4.24, 7.24, 2.56], [1.7, 7.23, 2.53], [2.97, 5.04, 2.54], [6.75, 4.28, 4.63], [5.49, 6.48, 4.62], [2.97, 6.46, 4.6], [4.23, 4.28, 4.62], [0.41, 7.87, 6.69], [1.7, 5.69, 6.65], [4.22, 5.7, 6.68], [2.95, 7.89, 6.65], [1.72, 7.1, 8.7], [2.93, 4.91, 8.75], [5.44, 4.93, 8.77], [4.18, 7.16, 8.72], [2.77, 6.29, 10.87], [4.05, 4.22, 10.9], [6.44, 4.22, 11.0], [5.37, 6.51, 10.72], [0.31, 1.9, 10.81]]}, "notes_on_the_results": {"doubts": ["For Zn in place of Cu, with one Cu vacancy, at the interface: in its lowest form the two sides have sheared by 0.4 Å, which one defect couldn't do to a wide interface, so its energy depends on the cell's coverage.", "For Zn as an interstitial, or on a site beside an interstitial Cu atom, at the interface: in this narrow cell its displaced atoms can form a row that closes on its own image, which is no lone defect. Such forms were set aside, with the hops whose proposed paths pass them, though one such form lies 0.73 eV lower in r²SCAN, at the relaxations' settings. "]}, "run_times": ["search for forms and paths on the learned potential PET-MAD, 31 runs (107 to 121 atoms): 2 to 2,328 s each on 8 vCPUs (AMD EPYC, Intel Xeon).", "search for forms and paths on the learned potential PET-MAD, 3 runs (119 to 121 atoms): 1,161 to 2,640 s each on 16 vCPUs (AMD EPYC, Intel Xeon).", "force constants on the learned potential PET-MAD, from which DFT's optimiser starts, 23 runs (119 to 121 atoms): 36 to 254 s each on 8 vCPUs (AMD EPYC, Intel Xeon).", "r²SCAN relaxations of forms, paths and saddles in the DFT code, 31 runs (119 to 121 atoms): 9 to 269 s each on one H100.", "r²SCAN single point, with a search for lower electronic states, in the DFT code, 18 runs (119 to 121 atoms): 57 to 187 s each on one H100.", "PBEsol stresses of the perfect crystal, for its lattice, in the DFT code (1 atoms): 4 s on 16 vCPUs (AMD EPYC).", "PBEsol single point, with a search for lower electronic states, in the DFT code, 9 runs (119 to 121 atoms): 24 to 37 s each on one H100.", "RPBE stresses of the perfect crystal, for its lattice, in the DFT code (1 atoms): 5 s on 16 vCPUs (AMD EPYC).", "RPBE single point, with a search for lower electronic states, in the DFT code, 9 runs (119 to 121 atoms): 26 to 46 s each on one H100.", "r²SCAN single point, with a search for lower electronic states, in the DFT code, 7 runs (107 to 120 atoms): 29 to 58 s each on one H200.", "PBEsol single point, with a search for lower electronic states, in the DFT code (120 atoms): 21 s on one H200.", "RPBE single point, with a search for lower electronic states, in the DFT code (120 atoms): 23 s on one H200.", "r²SCAN relaxations of forms, paths and saddles in the DFT code, 11 runs (107 to 108 atoms): 127 to 453 s each on 8 vCPUs (AMD EPYC, Intel Xeon).", "PBEsol single point, with a search for lower electronic states, in the DFT code, 5 runs (107 to 108 atoms): 311 to 593 s each on 8 vCPUs (AMD EPYC, Intel Xeon).", "RPBE single point, with a search for lower electronic states, in the DFT code, 5 runs (107 to 108 atoms): 339 to 633 s each on 8 vCPUs (AMD EPYC, Intel Xeon).", "r²SCAN single point, with a search for lower electronic states, in the DFT code (108 atoms): 371 s on 16 vCPUs (AMD EPYC)."]}